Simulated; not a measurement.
{"formula": "Cs2CrSe2S", "space_group": "C2/c", "property": "orbital make-up of the electronic states", "method": {"name": "r²SCAN+rVV10, with Löwdin's projections of the states", "program": "our DFT code", "known_error": "In our tests on 61 crystals, our DFT code and VASP agreed within 0.05 eV on a centre and 1 point on a share nine times in ten, but another choice of orbitals often changes a share by 10 to 60% of itself, and typically moves a centre by 0.1 eV, or by 0.3 for an early metal's d and 0.7 for a metal's p."}, "notes": ["Our DFT code projects the states on free atoms' orbitals, made orthogonal by Löwdin's method, and our own script averages over energy, so counts and shares are approximate.", "A shell's centre is the mean energy of the middle 80% of its filled states, over all its element's atoms, and its marks are the means around their 10% and 90% points. Its count includes its share of the bonds, so a formally empty shell has one too.", "Energies are from the valence-band top, and states are counted down to −17 eV. A shell may have gaps between its marks, so its centre is a mean and needn't be a level. Weight in a distant band can pull a mark far out, and the centre too.", "The shares of the highest filled and the lowest empty state are means over any states that are degenerate with them. Those within 0.3 eV can differ, since a flatter band nearby can outweigh that state.", "The rest of the states lies in shells that aren't named, such as most elements' outer s, or in no orbital, as between the atoms. Most metals' empty p shells aren't projected on, so their neighbours' counts and shares take in part of that weight.", "The empty d shell of Cs isn't projected on, so the other atoms' shares take in part of that weight.", "These states are calculated without spin–orbit coupling, which would split Cs 5p and Se 4p.", "The remaining notes are on the crystal's structure and ground state.", "Without a U, the gap in r²SCAN+rVV10 of a compound with moments on an open d shell can be several times too narrow.", "r²SCAN+rVV10 can choose the wrong magnetic order, or give one to a crystal that really has none."], "structure": {"cell": {"a": 12.772, "b": 8.946, "c": 6.853, "beta": 95.83}, "sites": [["Cs", "8f", 0.1519, 0.149, 0.1966], ["Cr", "4e", 0, 0.577, 0.25], ["Se", "8f", 0.1239, 0.4643, 0.4876], ["S", "4e", 0, 0.8204, 0.25]], "relaxed_in": "r²SCAN+rVV10", "starting_structure": "a calculated one, made by putting other elements into a structure from the Materials Project or the Crystallography Open Database and relaxing it with the learned potential PET-OMat"}, "values": {"filled_shells": {"Cs 5p": {"electrons_per_atom": 6.0, "centre_eV": -8.69, "lower_mark_eV": -9.1, "upper_mark_eV": -8.4}, "Cr 3d": {"electrons_per_atom": 4.8, "centre_eV": -2.44, "lower_mark_eV": null, "upper_mark_eV": -0.9}, "Se 4p": {"electrons_per_atom": 4.8, "centre_eV": -2.35, "lower_mark_eV": -4.0, "upper_mark_eV": -0.8}, "S 3p": {"electrons_per_atom": 4.9, "centre_eV": -2.13, "lower_mark_eV": -3.3, "upper_mark_eV": -0.7}}, "shares_within_0.3_eV_of_the_valence_band_top_percent": {"S 3p": 36, "Se 4p": 29, "Cr 3d": 28, "the rest": 7}, "shares_within_0.3_eV_of_the_conduction_band_bottom_percent": {"Cr 3d": 46, "Se 4p": 24, "S 3p": 22, "the rest": 7}, "shares_of_the_highest_filled_state_percent": {"Se 4p": 59, "S 3p": 22, "Cr 3d": 15, "the rest": 4}, "shares_of_the_lowest_empty_state_percent": {"Cr 3d": 48, "S 3p": 25, "Se 4p": 21, "the rest": 5}, "other_spins_edge_below_the_valence_band_top_eV": 0.27, "other_spins_edge_above_the_conduction_band_bottom_eV": 1.18, "top_and_bottom_have_opposite_spins": false}, "ground_state": {"method": "r²SCAN+rVV10", "program": "our DFT code", "energy_above_hull_meV_per_atom": 74, "magnetic_order": "ferromagnetic"}, "notes_on_the_results": {"notes": ["Part of Cr 3d lies far down, among the s bands, which pull its lower mark down to −4.8 eV, so that isn't given as a value.", "The highest energy at which Cs 5p holds most of the states is −8.34 eV, and the next band begins 3.70 eV above that."]}, "run_times": {"this_property": ["Our DFT code, r²SCAN+rVV10 single point with density of states (12 atoms, 80 k-points, 8×8×8 k-mesh for the density of states, spin-polarised): 45 s on 16 vCPUs (AMD EPYC)."]}}